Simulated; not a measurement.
{"formula": "Ti2VZn2", "space_group": "C2/m", "property": "plasma frequency and Fermi velocity", "method": {"name": "r²SCAN", "program": "The DFT code and BoltzTraP2 26.3.1", "known_error": "In our tests on 28 metals, its plasma frequencies missed the measured ones by 13% in the median and were mostly too high, most of all in the magnets Fe and FeSn, at 1.7 and 2.6 times the measured."}, "notes": ["BoltzTraP2 interpolated the bands from 1948 irreducible k-points. The sums over the Fermi surface are at 300 K, without spin–orbit coupling. The plasma frequency is Drude's, unscreened. All electrons are taken to have one mean free path λ, which isn't calculated. Correlations that make electrons heavier are left out.", "These are the figures of the magnetic order that is given, and can change much with that order.", "The remaining notes are on the crystal's structure and ground state.", "r²SCAN can give a metal moments that are too large, or that the real one lacks, and can choose the wrong order."], "structure": {"cell": {"a": 12.762, "b": 4.382, "c": 2.766, "beta": 101.56}, "sites": [["Ti", "4i", 0.4, 0, 0.1878], ["V", "2a", 0, 0, 0], ["Zn", "4i", 0.1968, 0, 0.4879]], "relaxed_in": "r²SCAN", "starting_structure": "a calculated one from the Alexandria database"}, "values": {"plasma_frequency_eV": 2.6, "rms_fermi_velocity_1e5_m_per_s": 2.39, "resistivity_times_mean_free_path_1e-16_ohm_m2": 19.0, "lowest_plasma_frequency_eV": 2.04, "highest_plasma_frequency_eV": 3.28, "resistivity_times_mean_free_path_along_best_axis_1e-16_ohm_m2": 12.1, "resistivity_times_mean_free_path_along_worst_axis_1e-16_ohm_m2": 28.9}, "ground_state": {"method": "r²SCAN", "program": "dft", "energy_above_hull_meV_per_atom": 70, "magnetic_order": "antiferromagnetic"}, "notes_on_the_results": {"notes": ["The plasma frequency is 3.28 eV at 12° from c, 2.30 along b and 2.04 at 12° from the normal to the bc plane, with a root mean square of 2.60. On their own k-mesh, these sums have 0.69 states per eV and atom at the Fermi level.", "The resistivity times λ is 12.1 × 10⁻¹⁶ Ω m² at 11° from c, 24.5 along b and 28.9 at 11° from the normal to the bc plane, with a harmonic mean of 19.0."]}, "run_times": {"this_property": ["r²SCAN single point with band energies, 6 runs (10 atoms, 630 k-points, spin-polarised): from 35 s (bands at 244 k-points) to 58 s (bands at 974 k-points) on 16 vCPUs (AMD EPYC), summing to 4.8 min.", "BoltzTraP2, band interpolation and Boltzmann transport, 3 runs (10 atoms, 14 bands): from 6 s (244 irreducible k-points) to 19 s (1,948 irreducible k-points) on 4 vCPUs (AMD EPYC), summing to 34 s.", "Together these used 79 vCPU-minutes."]}}